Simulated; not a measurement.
{"formula": "Y3RuB7", "space_group": "Cmcm", "property": "relaxed structure and formation energy", "method": {"name": "r²SCAN", "program": "dft", "known_error": "On alloys and other crystals with few anions or none in our tests, it missed measured formation enthalpies by 0.05 eV per atom and volumes by 1.5% on average. Its competing phases and elements may have used any of our builds. Put on one zero, their energies agreed within 0.13 meV per atom in nine of ten, but about one magnetic run in fifty ended in another state."}, "notes": ["A learned potential took the relaxation's first steps, and DFT finished it. No distortion of lower symmetry was looked for, except any that an order of spins or orbitals brings, so the crystal may be unstable against one.", "The hull is built from a list of measured and predicted phases of these elements, in the same method. Most of those were relaxed by a learned potential and then loosely by DFT, which in a few left the potential's cell as it was.", "In our tests the cohesive energies of 22 transition metals missed by 0.4 eV per atom on average, and a compound carries its elements' errors in proportion.", "The states at the Fermi level are averaged over about 0.1 eV.", "A label such as Y1 counts that element's sites, in the structure's order.", "The formation energy is relative to hcp Y (ferromagnetic in r²SCAN, unlike the real metal; the moments lower that metal by about 40 meV per Y atom), hcp Ru and α-rhombohedral B.", "Our list of phases has no other structure of this formula, so none was compared."], "values": {"formation_energy_eV_per_atom": -0.694, "energy_above_hull_meV_per_atom": 0, "cohesive_energy_eV_per_atom": 6.33, "band_gap_eV": 0.0, "states_at_fermi_level_per_eV_per_atom": 0.22, "unenhanced_sommerfeld_coefficient_mJ_per_K2_per_mol_of_atoms": 0.52, "density_g_per_cm3": 5.7, "volume_Å3_per_atom": 11.74, "magnetic_order": "none", "dimensions_of_bonding": 3, "is_polar": false, "nearest_neighbours_Å": {"B–B": 1.74, "Ru–B": 2.32, "Y–B": 2.64}, "neighbours": {"Y1": "11 B (10 at 2.67 to 2.70 and 1 at 3.36 Å), 1 Ru at 2.99 Å and 8 Y (4 at 3.44, 2 at 3.52 and 2 at 3.62 Å)", "Y2": "11 B at 2.64 to 2.75 Å, 2 Ru at 3.01 and 3.08 Å and 7 Y at 3.44 to 3.62 Å", "Ru": "10 B at 2.32 Å and 5 Y (1 at 2.99, 2 at 3.01 and 2 at 3.08 Å)", "B1": "2 B at 1.74 Å (110° apart), 2 Ru at 2.32 Å and 5 Y (4 at 2.69 and 1 at 3.36 Å)", "B2": "3 B (1 at 1.86 and 2 at 2.01 Å) and 6 Y at 2.64 to 2.75 Å", "B3 and B4": "3 B at 1.74 to 1.93 Å, 2 Ru at 2.32 Å and 4 Y at 2.65 to 2.68 Å"}, "shortest_distances_of_other_pairs_Å": {"Ru–Ru": 3.52}, "lowest_mixture_of_other_formulas": [{"formula": "Y2RuB6", "space_group": "Pbam", "share_of_atoms": 0.716, "formation_energy_eV_per_atom": -0.732, "structure_is_from": "the Materials Project"}, {"formula": "YB2", "space_group": "P6/mmm", "share_of_atoms": 0.239, "formation_energy_eV_per_atom": -0.629, "structure_is_from": "the Materials Project"}, {"formula": "Y3Ru", "space_group": "Pnma", "share_of_atoms": 0.045, "formation_energy_eV_per_atom": -0.293, "structure_is_from": "the Materials Project"}], "energy_above_that_mixture_meV_per_atom": -6}, "structure": {"cell": {"a": 3.517, "b": 15.734, "c": 9.334}, "sites": [["Y", "4c", 0, 0.2442, 0.25], ["Y", "8f", 0, 0.1056, 0.5602], ["Ru", "4c", 0, 0.0542, 0.25], ["B", "4c", 0, 0.4578, 0.25], ["B", "8f", 0, 0.2726, 0.5353], ["B", "8f", 0, 0.3689, 0.6514], ["B", "8f", 0, 0.479, 0.5972]], "relaxed_in": "r²SCAN", "before_relaxation": {"source": "a calculated one from the Alexandria database", "space_group": "Cmcm", "cell": {"a": 3.52, "b": 15.765, "c": 9.344}, "sites": [["Y", "4c", 0, 0.2443, 0.25], ["Y", "8f", 0, 0.1057, 0.5605], ["Ru", "4c", 0, 0.0542, 0.25], ["B", "4c", 0, 0.458, 0.25], ["B", "8f", 0, 0.2728, 0.5342], ["B", "8f", 0, 0.3685, 0.6512], ["B", "8f", 0, 0.4791, 0.5964]]}}, "notes_on_the_results": {"notes": ["The relaxed crystal is itself among the listed phases, one built by analogy with a form of Y₃FeB₇.", "No lower state came from starting with parallel spins.", "It has no gap, as the valence and conduction bands overlap, by at least 0.46 eV."]}, "run_times": {"relaxation_and_ground_state": ["The learned potential PET-MAD, first guess at the structure, which DFT may not use (22 atoms): 15 s on 4 vCPUs (AMD EPYC).", "r²SCAN single point, 2 runs (22 atoms): 17 s (144 k-points, light settings) and 29 s (40 k-points, spin-polarised) on 4 vCPUs (AMD EPYC).", "r²SCAN single point, 3 runs (22 atoms): from 9 s (144 k-points, spin-polarised, light settings) to 14 s (432 k-points) on 16 vCPUs (AMD EPYC), summing to 32 s.", "r²SCAN relaxation (22 atoms, 192 k-points, 6 steps): 19 s on 16 vCPUs (AMD EPYC).", "r²SCAN single point with band energies, 4 runs (22 atoms, 240 k-points): from 10 s (bands at 15 k-points) to 52 s (bands at 575 k-points) on 16 vCPUs (AMD EPYC), summing to 89 s.", "Together these used 41 vCPU-minutes."]}}